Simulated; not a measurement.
{"formula": "Y2Se2S", "space_group": "Immm", "property": "surface energy and band edges", "of": {"face": "(0 1 0)", "termination": "Y2Se2S, with Y2Se2S at 2.83 Å beneath it as cut"}, "method": {"name": "r²SCAN+rVV10 on a slab, with HSE06 for the band edges that are marked so", "program": "dft", "known_error": "In our tests on ten faces, ionisation energies were on average 0.4 eV off in HSE06 and 0.8 in r²SCAN, and up to 1.1 and 1.7 too low (MgO), and seven faces' affinities 0.3 and 0.4 eV off on average, and up to 0.9 and 1.2; the surface energy is untested."}, "notes": ["The cut breaks 8.2 Y–Se (2.84 Å) bonds per nm², for the two new faces together.", "The slab is bare and stoichiometric. A learned potential (PET-OMat) chose its cut and starting positions, from which r²SCAN+rVV10 relaxed it, with its middle held. A reconstruction may have been missed.", "The remaining notes are on the crystal's structure and ground state.", "The gap in r²SCAN+rVV10 is typically 20 to 30% too narrow, by our tests."], "structure": {"cell": {"a": 3.971, "b": 5.656, "c": 12.222}, "sites": [["Y", "4i", 0, 0, 0.1567], ["Se", "4j", 0.5, 0, 0.3223], ["S", "2b", 0, 0.5, 0.5]], "relaxed_in": "r²SCAN+rVV10", "starting_structure": "a calculated one, made by putting other elements into a structure from the Materials Project or the Crystallography Open Database and relaxing it with the learned potential PET-OMat", "slab": {"atoms": 40, "thickness_A": 22.6, "surface_cell": {"a": 3.97, "b": 12.22, "gamma": 90.0}}}, "values": {"surface_energy_J_per_m2": 0.6, "ionisation_energy_eV": 5.55, "electron_affinity_eV": 4.15, "ionisation_energy_hse06_eV": 5.79, "electron_affinity_hse06_eV": 3.94, "gap_at_face_eV": 1.4, "tensile_surface_stress_averaged_over_directions_N_per_m": 0.5, "outer_atoms_move_out_from_slab_middle_A": {"Y": -0.15, "Se": 0.05, "S": 0.3}}, "ground_state": {"method": "r²SCAN+rVV10", "program": "dft", "energy_above_hull_meV_per_atom": 37, "magnetic_order": "none"}, "notes_on_the_results": {"notes": ["The remaining notes are on the crystal's structure and ground state.", "The crystal lies 37 meV per atom above another structure of this formula, one built by analogy with a form of Sm₂Se₂S, in space group Cmcm."]}, "run_times": {"this_property": ["The learned potential PET-OMat, first guess at the structure, which DFT may not use (5 atoms): 8 s on 4 vCPUs (Intel Xeon).", "The learned potential PET-OMat, screening and relaxations of candidate slabs, 3 runs (at most 128 atoms): from 28 s (1 face) to 2.4 min (14 faces) on 16 vCPUs, summing to 3.4 min.", "r²SCAN+rVV10 relaxation in a fixed cell, 6 runs (cell with vacuum): from 12 s (15 atoms, 15 k-points, 4 steps) to 22 s (40 atoms, 10 k-points, 5 steps) on 16 vCPUs, summing to 93 s.", "r²SCAN+rVV10 single point, 7 runs: from 10 s (5 atoms, 112 k-points) to 26 s (30 atoms, 4 k-points, cell with vacuum) on 4 vCPUs (Intel Xeon), summing to 2.1 min.", "r²SCAN+rVV10 single point, 5 runs (cell with vacuum): from 6 s (20 atoms, 16 k-points) to 20 s (30 atoms, 16 k-points) on 16 vCPUs, summing to 68 s.", "r²SCAN+rVV10 single point with band energies, 3 runs (cell with vacuum): from 13 s (20 atoms, 18 k-points, bands at 32 k-points) to 58 s (40 atoms, 12 k-points, bands at 21 k-points) on 16 vCPUs, summing to 1.8 min.", "r²SCAN+rVV10 single point with band energies, 2 runs (5 atoms, bands at 1 k-point): 8 s (48 k-points) and 9 s (135 k-points) on 4 vCPUs (Intel Xeon).", "HSE06 single point with band energies (5 atoms, 135 k-points, bands at 4 k-points): 15 s on 16 vCPUs (AMD EPYC).", "HSE06 single point, 3 runs (cell with vacuum): from 18 s (15 atoms, 8 k-points) to 79 s (20 atoms, 9 k-points) on 16 vCPUs, summing to 2.5 min.", "Together these used 3.0 vCPU-hours.", "These runs were for 3 cuts of its faces together."]}}